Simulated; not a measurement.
{"formula": "Rh", "space_group": "P6_3/mmc", "property": "plasma frequency and Fermi velocity", "method": {"name": "r²SCAN", "program": "The DFT code and BoltzTraP2 26.3.1", "known_error": "In our tests on 28 metals, its plasma frequencies missed the measured ones by 13% in the median and were mostly too high, most of all in the magnets Fe and FeSn, at 1.7 and 2.6 times the measured."}, "notes": ["BoltzTraP2 interpolated the bands from 1736 irreducible k-points. The sums over the Fermi surface are at 300 K, without spin–orbit coupling. The plasma frequency is Drude's, unscreened. All electrons are taken to have one mean free path λ, which isn't calculated. Correlations that make electrons heavier are left out."], "caution": "The crystal's structure or ground state is in some doubt; see the notes after the results.", "structure": {"cell": {"a": 2.689, "c": 8.776}, "sites": [["Rh", "2a", 0, 0, 0], ["Rh", "2c", "1/3", "2/3", 0.25]], "relaxed_in": "r²SCAN", "starting_structure": "a calculated one from the Alexandria database"}, "values": {"plasma_frequency_eV": 8.26, "rms_fermi_velocity_1e5_m_per_s": 5.18, "resistivity_times_mean_free_path_1e-16_ohm_m2": 4.03, "lowest_plasma_frequency_eV": 8.21, "highest_plasma_frequency_eV": 8.28, "resistivity_times_mean_free_path_along_best_axis_1e-16_ohm_m2": 3.72, "resistivity_times_mean_free_path_along_worst_axis_1e-16_ohm_m2": 4.2}, "measured": ["Measured on Rh (Fm-3m): plasma energy 5.19 eV (from infrared Drude fit, optical).", "Measured on Rh (Fm-3m): plasma energy 4.16 eV (from infrared Drude fit, optical).", "Measured on Rh (Fm-3m): product of resistivity and mean free path 4.5 10⁻¹⁶ Ω m² (film, by Fuchs' model, Fuchs-Sondheimer fit of resistivity against thickness)."], "ground_state": {"method": "r²SCAN", "program": "dft", "energy_above_hull_meV_per_atom": 22, "magnetic_order": "none"}, "notes_on_the_results": {"notes": ["The plasma frequency is 8.28 eV in the ab plane and 8.21 along c, with a root mean square of 8.26. On their own k-mesh, these sums have 1.34 states per eV and atom at the Fermi level.", "The resistivity times λ is 4.20 × 10⁻¹⁶ Ω m² in the ab plane and 3.72 along c, with a harmonic mean of 4.03.", "The remaining notes are on the crystal's structure and ground state.", "Another structure of this formula, a measured one (COD 9008482) in space group Fm-3m, lies 22 meV per atom below the crystal."]}, "run_times": {"this_property": ["r²SCAN single point with band energies, 8 runs (4 atoms, 1,125 k-points): from 7 s (bands at 132 k-points) to 18 s (bands at 868 k-points) on 4 vCPUs (AMD EPYC), summing to 96 s.", "BoltzTraP2, band interpolation and Boltzmann transport, 4 runs (4 atoms, 11 bands): from 17 s (132 irreducible k-points) to 43 s (1,736 irreducible k-points) on 4 vCPUs (Intel Xeon), summing to 1.9 min.", "Together these used 14 vCPU-minutes."]}}